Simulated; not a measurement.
{"film": "amorphous In–Ga–Zn oxide (In:Ga:Zn = 5:1:6)", "defect": "one added Cl", "series": "Added Cl atoms in amorphous In–Ga–Zn oxide (In:Ga:Zn = 5:1:6), from site to site", "method": "Plane-wave PAW DFT in our DFT code, at the one k-point (¼, ¼, ¼) and at the film's own fixed lattice. r²SCAN found the structures, with the middle of a smooth cutoff at 330 eV in the searches and then at 540 eV. HSE06, DD-PBE0 and HISS are single points at those structures, at 510 eV. DD-PBE0 has 1/ε∞ = 0.256 of exact exchange, by the film's calculated ε∞, and HISS is a double range-separated hybrid. An even number of electrons was relaxed without spin, and then tested for a lower magnetic state in r²SCAN, but not in the hybrids. \"HSE06, relaxed\" is no single point, but has each structure converged again in HSE06. At each charge DFT relaxed starting structures about the site. Where a first round of those gave a form of the wanted sort, with an even number of electrons, a learned potential proposed more. The lowest form of that sort was taken, which needn't be the lowest in the cell. Where hops were searched, it then settled, step by step, into any lower minimum that it reaches with its charge kept, either over less than 0.2 eV or, if that minimum is no hop away, by a way no higher than its lowest hop. The film wasn't annealed about it. Only the ion Cl⁻ was searched, between the film's atoms or in the place of an O that it pushes out. The first starts lay within about 3.5 Å of the chosen O, and were followed wherever they relaxed to. A formation energy has the Fermi level at the same method's conduction edge, counts Cl from ½Cl₂ at rest, and has Kumagai and Oba's correction for a charge's images. The edges are from a 2×2×2 mesh through Γ. Electrons that spread over more than a quarter of the atoms are the band's, and give no value. Atoms' charges and spins, lengths and harmonic wavenumbers are r²SCAN's, the last with all but the defect's own atoms held. A free energy adds the ideal gases, those atoms' modes and an O₂'s spin states, less the chosen O's three modes for each O of the film that those atoms include or replace, and no other change in the film's vibrations or edges. To see whether the glass itself had relaxed, each of r²SCAN's forms was undone and relaxed, which can miss a gain. A form one hop away wasn't, and may include one. It's the end of a hop that was recorded, and others may end lower. In, Ga and Zn count as bonded to O, F or N within 2.65, 2.35 and 2.5 Å, and to Cl within 0.35 more. Two anions are bonded within 2.1 Å, or 2.3 with Cl. A metal's count of O leaves out an added O₂. Its bond to O is broken or made if it passes that length by 0.15 Å on both sides. Coordinates are in Å from the middle of the defect's anions, or from the O that has most of a lone hole, as are a form's distances to the chosen site and to other forms. The film's change leaves out any atom that is added or taken out, with its bonds.", "film's_making": "The film is modelled by 7 cubic, periodic and stoichiometric cells of 162 atoms, with no surface and no hydrogen of their own. A learned potential cooled each from a melt, at 10 K/ps from 1,900 to 700 K, at no pressure. 1 more of this film's cells was dropped for beginning to crystallise. r²SCAN relaxed the cells to zero pressure, though a cube keeps a shear stress of about 1 GPa, and aged them: it put a vacancy (neutral, and +2) or a proton at each O, or a hydride beside each metal atom, relaxed, undid that and relaxed again, and kept any form that was over 0.04 eV lower with no O–O or metal–metal bond. A wider search can still find lower ones. A sputtered or ALD film isn't made so, and its structure may differ.", "known_errors": "At 30 sites of ten such defects in three compositions, r²SCAN's search was repeated with up to twice the starts and other random shakes. Of their 55 forms, 51 kept their energy within 0.05 eV. The other four differed by 0.3 to 0.5 eV (20 to 35% of r²SCAN's mean gap), two each way, so a search can miss a lower form. In cells four times as large, relaxed again in r²SCAN at the lower cutoff and with no new search, 55 formation energies moved by 0.13 eV, and 39 levels by 0.12 (root mean squares; both about 9% of that gap). Those of charged added O, of two holes and of two trapped electrons moved by up to 0.5. At the same structures, 16 r²SCAN levels differed in VASP by 0.04 eV, and 47 formation energies by 0.08 (root mean squares; 3 and 6% of that gap).", "lab_check": "No energy or level of this defect in an amorphous film was compared with a measurement, so those and their trends with composition are unchecked. In crystals, the enthalpies of making ZnCl₂, GaCl₃ and InCl₃ from their metals' oxides and Cl₂, with O₂ given off, were compared with measured ones, at 298 K and with r²SCAN's harmonic modes. HSE06's were 0.06 eV off for each Cl (a root mean square; 25% of these small enthalpies), within our bar of 0.2 eV, r²SCAN's 28%, DD-PBE0's 24% and HISS's 9%. HSE06's changes between metals were off by 12% of the measured changes, within our bar of 50%. None has dispersion, which would lower these open crystals, so errors may cancel there. HSE06's gap of amorphous InGaZnO₄ is 21% under measured ones, and DD-PBE0's and HISS's are 8 to 9% over.", "cell": {"atoms": "In30 Ga6 Zn36 O90", "side_Å": 12.78, "film's_density_g/cm³": 6.14}, "site": "cell 5, site 76, an O that was chosen at random, apart from its cell's others", "cell's_gap_eV": {"r²SCAN": 1.11, "HSE06": 2.16, "DD-PBE0": 2.91, "HISS": 3.03, "HSE06, relaxed": 2.22}, "calculated_static_permittivity_in_the_correction": 13.6, "charges": [{"charge": "−1", "starting_structures": "45", "it_is": "a chloride ion", "its_anions": [{"atom": "Cl", "its_metals_(and_how_many_O_each_has)": "Zn at 2.32 Å (3 O), In at 2.52 Å (5 O), Zn at 2.60 Å (4 O), Zn at 2.79 Å (3 O)", "Bader_charge_e": -0.67}], "from_the_chosen_site_Å": 2.94, "film's_change": {"furthest_move": "O by 1.31 Å", "move_over_0.5_Å": "5 O and 1 Zn", "bonds_broken": "3 In–O and 4 Zn–O", "bonds_made": "1 Ga–O and 2 Zn–O"}, "atoms_within_3.5_Å_xyz": "Cl 0.00 0.00 0.00; Zn -0.85 0.02 2.16; In 0.17 2.42 -0.68; Zn 0.88 -1.94 -1.49; Zn 1.94 1.20 1.59; O 1.07 -2.55 0.44; O 1.84 1.61 -1.63; O -0.81 -1.49 -2.44; O -1.78 1.76 -1.64; O -2.63 0.50 1.43; O 0.73 0.72 2.98; Ga -0.56 -2.90 1.23; O 3.12 -0.09 0.83; Zn 3.04 -0.13 -1.09; Zn -1.37 0.28 -2.94; Zn -3.13 0.86 -0.45; O -1.30 -1.83 2.51", "its_own_atoms'_wavenumbers_cm⁻¹": [278, 249, 151], "formation_energy_eV": {"r²SCAN": -0.59, "HSE06": -0.59, "DD-PBE0": -0.95, "HISS": -1.36, "HSE06, relaxed": -0.61}, "of_which_the_images'_correction_in_r²SCAN_eV": 0.11, "to_add_for_a_free_energy_eV": {"against": "1 bar of Cl₂"}}], "note_on_the_runs": "A run of rough relaxations has up to four, with the time of all and the steps of the longest.", "run_times": ["rough r²SCAN relaxations of a search, in our DFT code, 14 runs (162 to 163 atoms): 161 to 1,961 s each on 4 vCPUs (AMD EPYC, Intel Xeon).", "relaxations with a learned potential, and not DFT (163 atoms): 6 s on one shared H100.", "r²SCAN relaxation and single point, in our DFT code, 2 runs (162 to 163 atoms): 255 to 268 s each on 8 vCPUs (AMD EPYC, AMD EPYC 9755).", "single points in HSE06, DD-PBE0, HISS, with the search for lower states, in our DFT code (163 atoms): 73 s on one H100.", "HSE06 relaxation and single point, in our DFT code (163 atoms): 23 s on one H100.", "r²SCAN force constants by finite differences, in our DFT code, 2 runs (162 to 163 atoms): 169 to 267 s each on 8 vCPUs (AMD EPYC, Intel Xeon).", "the molecule Cl₂ in each method, with its modes, in our DFT code (2 atoms): 152 s on 8 vCPUs (AMD EPYC).", "rough r²SCAN relaxations of a search, in our DFT code (162 atoms): 46 s on 8 vCPUs (AMD EPYC).", "r²SCAN relaxation and single point, in our DFT code (162 atoms): 17 s on one H200.", "single points in HSE06, DD-PBE0, HISS, with the search for lower states, in our DFT code (162 atoms): 48 s on one H200.", "HSE06 relaxation and single point, in our DFT code (162 atoms): 26 s on one H200.", "single points in r²SCAN, HSE06, DD-PBE0, HISS, with the search for lower states, in our DFT code (162 atoms): 128 s on one H200.", "single points in HSE06, with the search for lower states, in our DFT code (162 atoms): 34 s on one H200."]}